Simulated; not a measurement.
{"formula": "ZnS2", "space_group": "Pa-3", "property": "the gap, split-off energies, and Rashba and valley splittings of an insulator", "method": {"name": "a study of the band edges with spin–orbit coupling, starting from the crystal as relaxed in r²SCAN", "program": "dft", "settings": {"functional": "r2SCAN"}, "run_in": "r²SCAN with spin–orbit coupling", "as_run": ["The DFT code calculated the crystal again in r²SCAN with spin–orbit coupling, self-consistently and with no atom moved."], "in_general": "The DFT code finds the band edges self-consistently with spin–orbit coupling, on the ground state's structure. A Rashba or other linear coefficient is half the slope at which the spins' branches part, from where time reversal joins them. In r²SCAN, split-off energies lie typically 5% under the measurements in Carrier and Wei (arXiv:cond-mat/0403409). One giant Rashba splitting matches Sakano's photoemission (arXiv:1205.3005). The gaps are too narrow. The DFT code gives the levels and spins. Our own scripts take their differences and slopes, and take the crystal field out of a split-off energy by Hopfield's model."}, "notes": ["The DFT code calculated the crystal again in r²SCAN with spin–orbit coupling, self-consistently and with no atom moved.", "The crystal has an inversion, which with time reversal keeps every level twofold, so no band's spins are split."], "values": {"band_gap_with_spin–orbit_coupling_in_r²SCAN_in_eV": 1.81, "split-off_energy_of_the_valence_edge_in_r²SCAN_in_eV": null, "spin_splitting_at_the_valence_edge_in_r²SCAN_in_meV": 0, "linear_coefficient_of_the_valence_edge's_spin_splitting_in_r²SCAN_in_eV_Å": 0, "share_of_Rashba's_pattern_in_the_valence_edge's_spins_in_r²SCAN_in_%": 0, "share_of_the_valence_edge's_spins_on_one_axis_in_r²SCAN_in_%": null, "overall_share_of_the_valence_edge's_spins_on_one_axis_in_r²SCAN_in_%": null, "split-off_energy_of_the_conduction_edge_in_r²SCAN_in_eV": null, "spin_splitting_at_the_conduction_edge_in_r²SCAN_in_meV": 0, "linear_coefficient_of_the_conduction_edge's_spin_splitting_in_r²SCAN_in_eV_Å": 0, "share_of_Rashba's_pattern_in_the_conduction_edge's_spins_in_r²SCAN_in_%": 0, "share_of_the_conduction_edge's_spins_on_one_axis_in_r²SCAN_in_%": null, "overall_share_of_the_conduction_edge's_spins_on_one_axis_in_r²SCAN_in_%": null, "valley_splitting_of_the_valence_edge_in_r²SCAN_in_meV": 0}, "structure": {"cell": {"a": 5.949}, "sites": [["Zn", "4a", 0, 0, 0], ["S", "8c", 0.3994, 0.3994, 0.3994]], "relaxed_in": "r²SCAN", "starting_structure": "a calculated one from the Materials Project"}, "notes_on_the_results": {"notes": ["Band gap with the coupling: 1.81 eV, indirect, from Γ to a point near k = (0.24, 0.24, 0.24), against 1.81 eV without it. Here k is in the reciprocal axes of the conventional cell.", "Without the coupling, neither edge is a threefold level that lies clear of the other bands, so no split-off energy is given."]}, "run_times": {"this_calculation": ["r²SCAN+SOC single point with band energies (12 atoms, 54 k-points, with a search for the band edges over many further k-points): 7 s on 16 vCPUs (AMD EPYC)."]}}